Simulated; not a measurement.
{"formula": "C10H8N2O2", "space_group": "C2/c", "property": "electric field gradients and quadrupole couplings", "method": {"name": "r²SCAN+rVV10", "program": "dft", "known_error": "In our tests on 74 crystals, 83 quadrupole couplings of various elements lay typically 10% from the measured ones, and within 25% four times in five, though small ones can be far off."}, "notes": ["The gradients are for atoms at rest. Vzz is the tensor's principal value of largest size. A coupling is the size of eQVzz/h, for the isotope's tabulated quadrupole moment Q (Stone, IAEA, INDC(NDS)-0833, 2021). A site's number counts its element's sites in the structure's order.", "Our tests had no ²H, and no ¹⁴N in a molecule. Where water or a CH₃, NH₃ or NH₄ group turns, a measured coupling is an average, and can be far smaller.", "The remaining notes are on the crystal's structure and ground state.", "In a crystal of molecules, the gap in r²SCAN+rVV10 was typically 35 to 45% narrower than by G₀W₀ in our tests."], "structure": {"cell": {"a": 12.314, "b": 5.367, "c": 12.236, "beta": 107.22}, "sites": [["C", "8f", 0.0377, 0.0074, 0.2137], ["C", "8f", 0.0954, 0.2089, 0.0684], ["C", "8f", 0.1137, 0.1845, 0.7163], ["C", "8f", 0.1746, 0.0246, 0.0731], ["C", "8f", 0.1845, 0.1765, 0.6469], ["H", "8f", 0.0793, 0.3653, 0.0094], ["H", "8f", 0.115, 0.3387, 0.7739], ["H", "8f", 0.2279, 0.0369, 0.017], ["H", "8f", 0.2468, 0.3208, 0.6508], ["O", "8f", 0.0518, 0.3642, 0.3726], ["N", "8f", 0.0263, 0.1995, 0.1371]], "relaxed_in": "r²SCAN+rVV10", "starting_structure": "a measured one from the Crystallography Open Database"}, "values": {"sites": {"C1": {"Vzz_1e21_V_per_m2": -2.02, "asymmetry": 0.5}, "C2": {"Vzz_1e21_V_per_m2": -3.0, "asymmetry": 0.04}, "C3": {"Vzz_1e21_V_per_m2": 3.31, "asymmetry": 0.31}, "C4": {"Vzz_1e21_V_per_m2": 3.06, "asymmetry": 0.13}, "C5": {"Vzz_1e21_V_per_m2": 2.93, "asymmetry": 0.02}, "H1": {"Vzz_1e21_V_per_m2": 2.56, "asymmetry": 0.11, "isotope": "2H", "quadrupole_coupling_size_MHz": 0.177, "highest_NQR_line_MHz": 0.138}, "H2": {"Vzz_1e21_V_per_m2": 2.73, "asymmetry": 0.07, "isotope": "2H", "quadrupole_coupling_size_MHz": 0.189, "highest_NQR_line_MHz": 0.145}, "H3": {"Vzz_1e21_V_per_m2": 2.89, "asymmetry": 0.05, "isotope": "2H", "quadrupole_coupling_size_MHz": 0.2, "highest_NQR_line_MHz": 0.152}, "H4": {"Vzz_1e21_V_per_m2": 2.9, "asymmetry": 0.05, "isotope": "2H", "quadrupole_coupling_size_MHz": 0.2, "highest_NQR_line_MHz": 0.153}, "O": {"Vzz_1e21_V_per_m2": 25.1, "asymmetry": 0.52, "isotope": "17O", "quadrupole_coupling_size_MHz": 15.6, "highest_NQR_line_MHz": 4.45}, "N": {"Vzz_1e21_V_per_m2": 3.21, "asymmetry": 0.11, "Vzz_axis": "towards a neighbouring O", "isotope": "14N", "quadrupole_coupling_size_MHz": 1.59, "highest_NQR_line_MHz": 1.23}}}, "ground_state": {"method": "r²SCAN+rVV10", "program": "dft", "energy_above_hull_meV_per_atom": 383, "magnetic_order": "none"}, "notes_on_the_results": {"notes": ["Among the atoms of N, Vzz lies along 2 different directions.", "By Löwdin's projections, N's p orbital along the axis of Vzz holds 1.03 electrons, and the two across it 1.25 each on average. These counts move charge from anions to cations, so they compare only between sites with like neighbours, and to about 0.03 electron. In our tests such counts followed large changes of a gradient, but not always those of about 10%.", "The remaining notes are on the crystal's structure and ground state.", "Its volume ends 6% smaller than in the measured structure from which it began. The calculation leaves out thermal and zero-point expansion."]}, "run_times": {"this_property": ["r²SCAN+rVV10 single point with electric field gradients (44 atoms, 120 k-points): 15 s on 16 vCPUs (Intel Xeon).", "r²SCAN+rVV10 single point (44 atoms, 120 k-points): 38 s on 16 vCPUs (Intel Xeon).", "Together these used 14 vCPU-minutes."]}}